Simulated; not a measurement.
{"formula": "LaScAg", "space_group": "P4/nmm", "property": "optical response and colour of a metal", "method": {"name": "r²SCAN", "program": "dft", "known_error": "In our tests on 21 metals, its reflectance near 633 nm missed the measured one by 4 percentage points in the median, but by 19 to 28 in copper, TiN and AuAl₂, and in an earlier test by 38 in VN."}, "notes": ["The spectrum is that of independent particles, without local fields or spin–orbit coupling. The free electrons' damping isn't calculated, but taken as 0.1 eV. The transitions between bands are smeared by 0.1 eV, and their lifetimes, which would smooth peaks and dips, are left out.", "A reflectance is a flat surface's at normal incidence, and the colour is that of its mirror reflection in daylight. They and ε are means over polarisations. The film is free-standing and has that mean ε, and the sunlight is AM1.5G. The sphere is far smaller than the wavelength, and a value for a range is a mean over photon energy.", "r²SCAN puts the filled d bands of Ag too high, so any transitions from them begin too low, in a true metal by some tenths of an eV. r²SCAN misplaces the f levels of La, so the transitions from or to them are unreliable.", "The lowest plasmon is taken as the first energy at which ε₁ rises through zero with an ε₂ under 2, or under 5 if that zero is sharp. The strongest peak of energy loss can lie far higher."], "values": {"unscreened_plasma_energy_of_free_electrons_eV": 3.29, "least_unscreened_plasma_energy_over_polarisations_eV": 2.92, "polarisation_of_plasmon_and_onset": "along c", "lowest_plasmon_eV": 6.2, "interband_onset_eV": null, "reflectance_percent": {"450 nm": 48, "550 nm": 61, "633 nm": 61, "650 nm": 61}, "permittivity_at_633_nm": {"ε1": -6.1, "ε2": 22}, "interband_ε2": {"0.5 eV": 42, "0.75 eV": 35, "1 eV": 26, "1.25 eV": 21, "1.5 eV": 21, "2 eV": 20, "3 eV": 9.1, "5 eV": 3.5}, "plasmonic_quality_−ε1/ε2_at_633_nm": 0.28, "colour_CIELAB": {"L*": 82, "a*": -3, "b*": 10, "C*": 10}, "sunlight_absorbed_by_an_opaque_piece_percent": 43, "daylight_through_a_10_nm_film_percent": 27, "width_of_hyperbolic_range_eV": 0.0, "absorption_of_a_small_sphere_in_water_um2_per_um3": {"400 to 700 nm": 22, "700 to 1350 nm": 5.7}, "mean_interband_ε2_from_800_to_2500_nm": 28}, "structure": {"origin_choice": 2, "cell": {"a": 4.772, "c": 7.167}, "sites": [["La", "2c", 0.25, 0.25, 0.379], ["Sc", "2a", 0.75, 0.25, 0], ["Ag", "2c", 0.25, 0.25, 0.7906]], "relaxed_in": "r²SCAN", "starting_structure": "a calculated one from the Alexandria database"}, "ground_state": {"method": "r²SCAN", "program": "dft", "energy_above_hull_meV_per_atom": 11, "magnetic_order": "none"}, "notes_on_the_results": {"notes": ["The free electrons' plasma energy is 3.29 eV (2.9 across c and 3.9 along c). The plasmon is given for light polarised along c, where the crystal conducts best. With the transitions between bands, the lowest plasmon lies at 6.20 eV, where that polarisation's ε₁ rises through zero and ε₂, with the free electrons' part, is 2.7. With such a loss a zero counts only if its width is under a fifth of its energy, and this one's width is 0.99 eV. By axis, the lowest plasmons are: 6.27 eV (a zero at 0.99 eV is too damped) across c and 6.20 eV along c.", "Up to 8 eV, the mean ε₂ of the transitions between bands has local peaks of 25 at 1.8 eV, 4.2 at 5.9 eV and 5.4 at 6.9 eV. For light polarised along c, the ε₂ of the transitions between bands is already over 1 at 0.3 eV, the lowest energy that is looked at, so no onset is given. A clear window, in which it stays under 1 just above the plasmon, is looked for only where the plasmon lies under 5 eV.", "The absorption of a small sphere of it in water has no strong, clear peak between 0.5 and 5 eV, but rises to 122 μm² per μm³ by 5 eV. The sphere's plasmon needs ε₁ near −3.5 and a small ε₂.", "From 0.99 eV to 1.79 eV, ε₁ is negative for one polarisation and positive for another, and that is the widest of several such stretches. But to count as hyperbolic it has to be larger in size than ε₂ in both, and no such range is 0.05 eV wide. Within that stretch it comes nearest at 1.38 eV, where ε is 5.2 + 20i across c and −5.1 + 20i along c."]}, "run_times": {"this_property": ["r²SCAN single point with independent-particle optics (6 atoms, 384 k-points, 192-point k-mesh for the optics, 122 bands, k·p interpolation between the k-points): 61 s on 4 vCPUs (AMD EPYC)."]}}